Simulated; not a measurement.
{"formula": "CuAl", "space_group": "C2/m", "property": "a calculation that gave no result", "of": {"calculation": "a search for hops in a learned potential", "settings": {"ion": "Cu", "by": "vacancy"}}, "method": {"name": "a search for hops in a learned potential, for the crystal as relaxed in r²SCAN", "program": "UPET 0.3.1, and the DFT code"}, "structure": {"cell": {"a": 11.989, "b": 4.064, "c": 6.859, "beta": 124.98}, "sites": [["Cu", "2a", 0, 0, 0], ["Cu", "4i", 0.1088, 0, 0.4455], ["Cu", "4i", 0.2579, 0, 0.2753], ["Al", "2d", 0, 0.5, 0.5], ["Al", "4i", 0.1557, 0, 0.8499], ["Al", "4i", 0.3773, 0, 0.7591]], "relaxed_in": "r²SCAN", "starting_structure": "a measured one from the Crystallography Open Database"}, "ground_state": {"method": "r²SCAN", "program": "dft", "energy_above_hull_meV_per_atom": 0, "magnetic_order": "none"}, "notes_on_the_results": {"notes": ["No barrier is given for Cu by vacancies in all three directions, since the lowest path that was found between Cu's own sites needs a hop of 4.20 Å, while Al's lie 2.38 Å from them, so that a cycle of jumps through those, which isn't tried, may be lower. So DFT had no sound path to calculate. The search ran in the learned potential PET-MAD, in a supercell of 60 atoms that repeats every 8.5 Å, with the crystal's lattice held. The vacancy and its saddles were then relaxed again in a cell of 300 atoms (16.3 Å), whose energies are given. The vacancy is lowest at Cu2. It is 0.13 eV higher at Cu3 and 0.22 eV higher at Cu1. Energies are counted from the vacancy's lowest form. The vacancy's lowest hops are one from Cu2 to Cu3, of 2.64 Å along [1 0 −1], with its saddle at 0.98 eV; one from Cu2 to Cu1, of 2.54 Å in the ac plane, at 1.14 eV; one from Cu2 to Cu3, of 2.62 Å, at 1.38 eV; one from Cu3 to Cu1, of 2.54 Å along [101], at 1.70 eV; one from Cu3 to Cu3, of 4.20 Å along ⟨011⟩, at 2.10 eV. Of 12 candidate hops, 9 were followed to a saddle. As the potential relaxes them, without DFT, the hops that it followed to a saddle cross the crystal in all three directions at 2.10 eV, which fails a check and may be far off. That figure doesn't count as a value. Every barrier, place, length and energy here, but the perfect crystal's, comes from structures that the learned potential relaxed and DFT didn't. In the supercell the potential has 1.34 eV for the saddle that limits its own easiest path, and on the same structures, with no atom moved, a second potential, PET-OMat, has 1.16 eV."]}, "run_times": {"this_calculation": ["The learned potential PET-MAD, relaxations and nudged elastic bands for a vacancy's hops (59 atoms, at least 9 paths, minima and saddles relaxed again with 299 atoms): 18 min on 16 vCPUs (AMD EPYC)."]}}